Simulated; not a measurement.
{"material": "Bi(0001) on WO₃(001) (monoclinic tungsten trioxide structure)", "family": "metal films on oxides and halides", "design": {"metal": "Bi(0001)", "substrate": "WO3(001)"}, "interface": "Bi(0001) on WO₃(001) (monoclinic tungsten trioxide structure)", "metal_structure": "α-arsenic", "model": "A clean film on a clean face, at 0 K. It is strained to a common cell with at least six of its atoms to a layer, and never to a smaller one or a multiple of that, even where the two lattices match, so it usually meets the face at many different sites. The work of adhesion is the work to part them, or twice the metal's surface energy if that is less. The contact angle follows from it by the Young–Dupré equation.", "method": "r²SCAN+rVV10 with PAW at 450 eV, in the DFT code. The learned potential PET-MAD searched for the face's reconstruction and the film's placing, and DFT relaxed the lowest that it found, with the ceramic's lower half held and the film's outer layers rigid. There is no dipole correction. Each material's crystal and surface energy, and an insulator's band edges, were calculated once beforehand, and aren't among this design's timed runs.", "check_against_measurements": {"summary": "The work of adhesion was compared with published wetting, mostly read at second hand (Harding 1970, Ogino 1973, Li 1992, Gladkikh 2015, and others). Nearly all is of liquid drops, whose works were divided by 0.78, the median ratio of the liquids' measured tensions to the calculated surface energies. On 46 pairs, changes were 0.73 J/m² off, against 0.84 for predicting none, but changes of substrate alone were no better than predicting none, and Fe, Co and Ni on silica came out about 1 J/m² too low. So the least change is supported only for a change of metal. A single contact angle, fitted to all pairs, does better, at 0.60. Pairs that reacted in the laboratory were left out, though some are allowed here, such as Ti on MgO. The angle was not scored, and the height and the barrier are unchecked. Three pairs that were found later, on Y₂O₃ and BaTiO₃, were missed by 0.4 to 0.6 J/m², and leave those figures nearly as they are. Only 16 of the listed crystals were compared, so the rest are unchecked, as are films of Sb, Bi and compounds.", "properties": {"work of adhesion": {"bar": "missed, with an error in a change of 0.73 J/m² where at most 0.45 was allowed, and 73% of signs right where 80% were needed", "least_change_taken_as_resolved": "0.8 J/m²"}}, "failed": {"a work of adhesion's change between two substrates": "an error in a change of 0.68 J/m², against a bar of 0.45 and 0.60 for predicting no change"}}, "warnings": ["A barrier below about 1 eV may be no barrier at all, since r²SCAN's Fermi level stops near its own conduction edge, which lies up to 0.8 eV below HSE06's.", "There is no Hubbard U, and no spin unless the metal is a magnet, so electrons that pass to the oxide's cations are poorly described.", "There is no spin–orbit coupling, which weakens the bonds of metallic bismuth, and lowers the conduction edge of a compound of lead or bismuth.", "To fit the cell, the film is strained by over 7% in one direction, far more than a thick film would hold. The work to part is that strained film's, while the metal's surface energy, which sets the contact angle and caps the work of adhesion, is the unstrained one."], "work_of_adhesion_J_per_m2": 0.47, "work_to_part_J_per_m2": 0.47, "work_to_part_before_sides_relax_J_per_m2": 0.54, "work_to_part_by_PET_MAD_J_per_m2": 0.3, "contact_angle_degrees": 59, "metal_surface_energy_J_per_m2": 0.31, "ceramic_surface_energy_mean_of_both_faces_J_per_m2": 0.64, "first_layer_above_highest_ceramic_atom_angstrom": 1.78, "first_layer_to_nearest_ceramic_atom": {"Bi–O": {"least_angstrom": 2.72, "mean_angstrom": 2.84}, "Bi–W": {"least_angstrom": 3.96, "mean_angstrom": 4.11}}, "in_the_top_angstrom_of_a_cell_of_the_bare_face": "2 O", "area_angstrom2": 108.2, "film_principal_strains": [0.0731, -0.0508], "angle_as_laid_between_film_shortest_in_plane_bond_and_face_shortest_repeat_degrees": 0.0, "k_mesh": [4, 2, 1], "electron_barrier_with_HSE06_edges_eV": 0.39, "ceramic_HSE06_gap_on_its_mesh_eV": 3.1, "barrier_range_over_the_middle_atoms_eV": 0.35, "barrier_definition": "The bulk's HSE06 conduction edge, lined up on the electrostatic potential at the slab's middle atoms, less the slab's r²SCAN+rVV10 Fermi level. The range is the span of those atoms' line-ups. That span is between single sites of a thin, relaxed slab, and isn't the mean's error. In 173 test designs the innermost atoms alone moved the mean by at most about 0.25 eV.", "bulk_HSE06_and_r2SCAN_edges_seconds_on_16_CPUs": 1172, "crystals": ["WO₃ is indexed in P21/c, with a = 7.277 Å, b = 7.432 Å, c = 10.402 Å, β = 132.9°, as DFT relaxed it. It started from the Crystallography Open Database's entry 2106382, which PET-MAD relaxed first.", "Bi is indexed in R-3m, with a = 4.521 Å, c = 12.034 Å, as DFT relaxed it. It started from the Crystallography Open Database's entry 9009658, which PET-MAD relaxed first."], "structure_relaxed_by_PET_MAD": {"cell_angstrom": [[0.0, 7.432, 0.0], [-14.553, 0.0, 0.0], [0.0, 0.0, 38.691]], "elements": ["O", "O", "O", "O", "O", "O", "O", "O", "O", "O", "W", "W", "W", "W", "O", "O", "O", "O", "W", "W", "W", "W", "O", "O", "O", "O", "O", "O", "O", "O", "O", "O", "O", "O", "O", "O", "O", "O", "O", "O", "O", "O", "W", "W", "W", "W", "O", "O", "O", "O", "W", "W", "W", "W", "O", "O", "O", "O", "O", "O", "O", "O", "O", "O", "O", "O", "O", "O", "O", "O", "O", "O", "O", "O", "W", "W", "W", "W", "O", "O", "O", "O", "W", "W", "W", "W", "O", "O", "O", "O", "O", "O", "O", "O", "O", "O", "O", "O", "O", "O", "O", "O", "O", "O", "O", "O", "W", "W", "W", "W", "O", "O", "O", "O", "W", "W", "W", "W", "O", "O", "O", "O", "O", "O", "O", "O", "O", "O", "Bi", "Bi", "Bi", "Bi", "Bi", "Bi", "Bi", "Bi", "Bi", "Bi", "Bi", "Bi", "Bi", "Bi", "Bi", "Bi", "Bi", "Bi", "Bi", "Bi", "Bi", "Bi", "Bi", "Bi", "Bi", "Bi", "Bi", "Bi", "Bi", "Bi", "Bi", "Bi", "Bi", "Bi", "Bi", "Bi"], "positions_angstrom": [[-4.781, 3.862, 5.516], [-12.058, 3.862, 5.516], [-1.732, 0.292, 5.5], [-9.009, 0.292, 5.5], [-1.263, 5.604, 7.262], [-8.54, 5.604, 7.262], [-6.833, 0.199, 7.166], [-14.11, 0.199, 7.166], [-6.928, 3.53, 7.195], [-14.204, 3.53, 7.195], [-1.361, 3.893, 7.898], [-8.638, 3.893, 7.898], [-5.13, 7.356, 7.901], [-12.406, 7.356, 7.901], [-4.841, 1.771, 7.266], [-12.118, 1.771, 7.266], [-5.284, 5.554, 7.687], [-12.56, 5.554, 7.687], [-5.027, 3.606, 7.164], [-12.304, 3.606, 7.164], [-1.467, 0.164, 7.158], [-8.744, 0.164, 7.158], [-3.275, 7.247, 7.718], [-10.552, 7.247, 7.718], [-3.218, 3.915, 7.767], [-10.495, 3.915, 7.767], [-1.582, 1.956, 7.661], [-8.858, 1.956, 7.661], [-1.061, 4.09, 9.584], [-8.337, 4.09, 9.584], [-5.382, 0.189, 9.588], [-12.659, 0.189, 9.588], [-1.122, 7.292, 9.467], [-8.399, 7.292, 9.467], [-5.335, 3.378, 9.484], [-12.612, 3.378, 9.484], [-4.784, 5.518, 11.187], [-12.061, 5.518, 11.187], [-3.168, 3.466, 11.165], [-10.445, 3.466, 11.165], [-3.206, 0.284, 11.188], [-10.483, 0.284, 11.188], [-4.99, 7.246, 11.736], [-12.266, 7.246, 11.736], [-1.389, 3.876, 11.767], [-8.666, 3.876, 11.767], [-1.064, 1.935, 11.24], [-8.341, 1.935, 11.24], [-1.672, 5.664, 11.728], [-8.949, 5.664, 11.728], [-1.348, 0.155, 11.164], [-8.624, 0.155, 11.164], [-5.034, 3.537, 11.184], [-12.31, 3.537, 11.184], [-6.797, 4.001, 11.773], [-14.074, 4.001, 11.773], [-6.862, 7.172, 11.783], [-14.138, 7.172, 11.783], [-5.231, 1.812, 11.741], [-12.508, 1.812, 11.741], [-4.668, 7.055, 13.41], [-11.945, 7.055, 13.41], [-1.644, 3.508, 13.427], [-8.92, 3.508, 13.427], [-4.667, 3.924, 13.506], [-11.943, 3.924, 13.506], [-1.642, 0.377, 13.523], [-8.919, 0.377, 13.523], [-1.126, 5.603, 15.261], [-8.405, 5.596, 15.228], [-6.716, 0.204, 15.146], [-13.99, 0.209, 15.158], [-6.808, 3.456, 15.156], [-14.09, 3.467, 15.163], [-1.317, 3.868, 15.772], [-8.592, 3.868, 15.749], [-4.935, 7.274, 15.772], [-12.21, 7.279, 15.786], [-4.68, 1.766, 15.239], [-11.963, 1.772, 15.258], [-5.211, 5.493, 15.706], [-12.487, 5.5, 15.699], [-4.957, 3.558, 15.152], [-12.237, 3.566, 15.154], [-1.294, 0.17, 15.181], [-8.571, 0.167, 15.18], [-3.095, 7.176, 15.782], [-10.372, 7.172, 15.771], [-3.161, 3.912, 15.8], [-10.437, 3.909, 15.801], [-1.489, 1.891, 15.756], [-8.762, 1.882, 15.767], [-1.014, 3.986, 17.496], [-8.259, 4.004, 17.467], [-5.21, 0.127, 17.484], [-12.448, 0.112, 17.508], [-0.873, 7.252, 17.372], [-8.175, 7.182, 17.371], [-5.305, 3.363, 17.377], [-12.611, 3.41, 17.366], [-4.828, 5.492, 19.251], [-12.064, 5.498, 19.343], [-3.128, 3.58, 19.217], [-10.385, 3.57, 19.069], [-3.064, 0.128, 19.106], [-10.31, 0.131, 19.245], [-4.861, 7.306, 19.694], [-12.144, 7.328, 19.739], [-1.299, 3.794, 19.74], [-8.584, 3.758, 19.677], [-1.11, 1.862, 19.343], [-8.35, 1.85, 19.22], [-1.443, 5.657, 19.661], [-8.698, 5.619, 19.658], [-1.203, 0.042, 19.037], [-8.459, 0.019, 19.039], [-4.987, 3.572, 19.047], [-12.247, 3.593, 19.03], [-6.681, 3.832, 19.823], [-13.959, 3.861, 19.785], [-6.77, 7.285, 19.846], [-14.04, 7.293, 19.803], [-5.014, 1.835, 19.681], [-12.277, 1.864, 19.673], [-4.488, 7.166, 21.372], [-11.894, 7.236, 21.445], [-1.538, 3.613, 21.44], [-8.94, 3.497, 21.347], [-7.986, 5.063, 23.474], [-5.584, 8.778, 23.464], [-12.855, 5.012, 23.312], [-10.429, 8.757, 23.368], [-17.693, 5.044, 23.367], [-15.28, 8.721, 23.319], [-10.495, 6.192, 24.94], [-8.042, 9.929, 25.016], [-15.244, 6.151, 24.908], [-12.882, 9.87, 24.896], [-5.514, 6.217, 25.015], [-17.637, 9.907, 24.935], [-8.003, 7.093, 27.567], [-5.577, 3.376, 27.567], [-12.854, 7.093, 27.567], [-10.428, 3.376, 27.567], [-17.705, 7.093, 27.567], [-15.279, 3.376, 27.567], [-8.003, 4.615, 29.18], [-5.577, 8.331, 29.18], [-12.854, 4.615, 29.18], [-10.428, 8.331, 29.18], [-17.705, 4.615, 29.18], [-15.279, 8.331, 29.18], [-10.428, 5.854, 31.578], [-8.003, 9.57, 31.578], [-15.279, 5.854, 31.578], [-12.854, 9.57, 31.578], [-5.577, 5.854, 31.578], [-17.705, 9.57, 31.578], [-8.003, 7.093, 33.191], [-5.577, 3.376, 33.191], [-12.854, 7.093, 33.191], [-10.428, 3.376, 33.191], [-17.705, 7.093, 33.191], [-15.279, 3.376, 33.191]]}, "structure_relaxed_by_DFT": {"cell_angstrom": [[0.0, 7.432, 0.0], [-14.553, 0.0, 0.0], [0.0, 0.0, 38.691]], "elements": ["O", "O", "O", "O", "O", "O", "O", "O", "O", "O", "W", "W", "W", "W", "O", "O", "O", "O", "W", "W", "W", "W", "O", "O", "O", "O", "O", "O", "O", "O", "O", "O", "O", "O", "O", "O", "O", "O", "O", "O", "O", "O", "W", "W", "W", "W", "O", "O", "O", "O", "W", "W", "W", "W", "O", "O", "O", "O", "O", "O", "O", "O", "O", "O", "O", "O", "O", "O", "O", "O", "O", "O", "O", "O", "W", "W", "W", "W", "O", "O", "O", "O", "W", "W", "W", "W", "O", "O", "O", "O", "O", "O", "O", "O", "O", "O", "O", "O", "O", "O", "O", "O", "O", "O", "O", "O", "W", "W", "W", "W", "O", "O", "O", "O", "W", "W", "W", "W", "O", "O", "O", "O", "O", "O", "O", "O", "O", "O", "Bi", "Bi", "Bi", "Bi", "Bi", "Bi", "Bi", "Bi", "Bi", "Bi", "Bi", "Bi", "Bi", "Bi", "Bi", "Bi", "Bi", "Bi", "Bi", "Bi", "Bi", "Bi", "Bi", "Bi", "Bi", "Bi", "Bi", "Bi", "Bi", "Bi", "Bi", "Bi", "Bi", "Bi", "Bi", "Bi"], "positions_angstrom": [[-4.781, 3.862, 5.516], [-12.058, 3.862, 5.516], [-1.732, 0.292, 5.5], [-9.009, 0.292, 5.5], [-1.263, 5.604, 7.262], [-8.54, 5.604, 7.262], [-6.833, 0.199, 7.166], [-14.11, 0.199, 7.166], [-6.928, 3.53, 7.195], [-14.204, 3.53, 7.195], [-1.361, 3.893, 7.898], [-8.638, 3.893, 7.898], [-5.13, 7.356, 7.901], [-12.406, 7.356, 7.901], [-4.841, 1.771, 7.266], [-12.118, 1.771, 7.266], [-5.284, 5.554, 7.687], [-12.56, 5.554, 7.687], [-5.027, 3.606, 7.164], [-12.304, 3.606, 7.164], [-1.467, 0.164, 7.158], [-8.744, 0.164, 7.158], [-3.275, 7.247, 7.718], [-10.552, 7.247, 7.718], [-3.218, 3.915, 7.767], [-10.495, 3.915, 7.767], [-1.582, 1.956, 7.661], [-8.858, 1.956, 7.661], [-1.061, 4.09, 9.584], [-8.337, 4.09, 9.584], [-5.382, 0.189, 9.588], [-12.659, 0.189, 9.588], [-1.122, 7.292, 9.467], [-8.399, 7.292, 9.467], [-5.335, 3.378, 9.484], [-12.612, 3.378, 9.484], [-4.784, 5.518, 11.187], [-12.061, 5.518, 11.187], [-3.168, 3.466, 11.165], [-10.445, 3.466, 11.165], [-3.206, 0.284, 11.188], [-10.483, 0.284, 11.188], [-4.99, 7.246, 11.736], [-12.266, 7.246, 11.736], [-1.389, 3.876, 11.767], [-8.666, 3.876, 11.767], [-1.064, 1.935, 11.24], [-8.341, 1.935, 11.24], [-1.672, 5.664, 11.728], [-8.949, 5.664, 11.728], [-1.348, 0.155, 11.164], [-8.624, 0.155, 11.164], [-5.034, 3.537, 11.184], [-12.31, 3.537, 11.184], [-6.797, 4.001, 11.773], [-14.074, 4.001, 11.773], [-6.862, 7.172, 11.783], [-14.138, 7.172, 11.783], [-5.231, 1.812, 11.741], [-12.508, 1.812, 11.741], [-4.668, 7.055, 13.41], [-11.945, 7.055, 13.41], [-1.644, 3.508, 13.427], [-8.92, 3.508, 13.427], [-4.667, 3.924, 13.506], [-11.943, 3.924, 13.506], [-1.642, 0.377, 13.523], [-8.919, 0.377, 13.523], [-1.092, 5.6, 15.222], [-8.368, 5.594, 15.199], [-6.72, 0.242, 15.134], [-13.995, 0.248, 15.143], [-6.797, 3.425, 15.142], [-14.077, 3.436, 15.15], [-1.293, 3.856, 15.759], [-8.565, 3.854, 15.742], [-4.956, 7.283, 15.762], [-12.229, 7.29, 15.772], [-4.647, 1.769, 15.225], [-11.926, 1.774, 15.236], [-5.24, 5.499, 15.684], [-12.514, 5.506, 15.68], [-4.935, 3.564, 15.162], [-12.214, 3.57, 15.163], [-1.31, 0.154, 15.188], [-8.587, 0.151, 15.186], [-3.103, 7.15, 15.764], [-10.378, 7.146, 15.753], [-3.149, 3.95, 15.781], [-10.422, 3.946, 15.785], [-1.518, 1.892, 15.749], [-8.791, 1.884, 15.756], [-0.994, 3.985, 17.475], [-8.228, 3.993, 17.452], [-5.219, 0.136, 17.468], [-12.453, 0.131, 17.485], [-0.868, 7.224, 17.335], [-8.168, 7.171, 17.34], [-5.286, 3.379, 17.35], [-12.59, 3.413, 17.334], [-4.805, 5.483, 19.229], [-12.038, 5.488, 19.311], [-3.117, 3.54, 19.222], [-10.368, 3.521, 19.042], [-3.054, 0.11, 19.07], [-10.299, 0.112, 19.232], [-4.848, 7.337, 19.69], [-12.136, 7.355, 19.734], [-1.286, 3.726, 19.743], [-8.576, 3.683, 19.679], [-1.099, 1.826, 19.346], [-8.336, 1.811, 19.242], [-1.437, 5.621, 19.641], [-8.696, 5.577, 19.619], [-1.196, -0.02, 19.012], [-8.45, -0.05, 19.025], [-4.976, 3.601, 19.029], [-12.231, 3.615, 19.004], [-6.673, 3.806, 19.826], [-13.951, 3.837, 19.757], [-6.753, 7.245, 19.831], [-14.026, 7.257, 19.767], [-5.008, 1.823, 19.662], [-12.271, 1.857, 19.666], [-4.46, 7.173, 21.362], [-11.901, 7.23, 21.437], [-1.502, 3.585, 21.447], [-8.956, 3.485, 21.352], [-7.957, 5.054, 23.339], [-5.611, 8.763, 23.318], [-12.844, 4.974, 23.137], [-10.375, 8.74, 23.225], [-17.737, 5.02, 23.206], [-15.284, 8.683, 23.128], [-10.487, 6.161, 24.809], [-8.027, 9.915, 24.925], [-15.253, 6.12, 24.741], [-12.881, 9.836, 24.738], [-5.514, 6.201, 24.918], [-17.641, 9.874, 24.792], [-7.999, 7.18, 27.306], [-5.573, 3.464, 27.306], [-12.85, 7.18, 27.306], [-10.424, 3.464, 27.306], [-17.701, 7.18, 27.306], [-15.276, 3.464, 27.306], [-7.999, 4.702, 28.918], [-5.573, 8.419, 28.918], [-12.85, 4.702, 28.918], [-10.424, 8.419, 28.918], [-17.701, 4.702, 28.918], [-15.276, 8.419, 28.918], [-10.424, 5.941, 31.317], [-7.999, 9.657, 31.317], [-15.276, 5.941, 31.317], [-12.85, 9.657, 31.317], [-5.573, 5.941, 31.317], [-17.701, 9.657, 31.317], [-7.999, 7.18, 32.93], [-5.573, 3.464, 32.93], [-12.85, 7.18, 32.93], [-10.424, 3.464, 32.93], [-17.701, 7.18, 32.93], [-15.276, 3.464, 32.93]]}, "run_times": ["search of a film's placings with PET-MAD (164 atoms): 183 s on 16 vCPUs (AMD EPYC).", "r²SCAN+rVV10 relaxation of a slab, 5 runs (36 to 164 atoms): 58 to 2,767 s each on 16 vCPUs (AMD EPYC, Intel Xeon).", "r²SCAN+rVV10 levels of a slab (164 atoms): 148 s on 16 vCPUs (AMD EPYC)."]}